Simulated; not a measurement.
{"formula": "Ag3RuO3F3", "space_group": "R3", "property": "a calculation that gave no result", "of": {"calculation": "magnetocrystalline anisotropy", "settings": {"functional": "r2SCAN", "self-consistent": false}}, "method": {"name": "magnetocrystalline anisotropy, for the crystal as relaxed in r²SCAN", "program": "dft"}, "notes": ["The remaining notes are on the crystal's structure and ground state.", "Without a U, r²SCAN can turn an insulating oxide or halide with moments into a metal.", "r²SCAN can give a metal moments that are too large, or that the real one lacks, and can choose the wrong order."], "caution": "The crystal's structure or ground state is in some doubt; see the notes after the results.", "structure": {"cell": {"a": 5.857, "c": 13.473}, "sites": [["Ag", "3a", 0, 0, 0], ["Ag", "3a", 0, 0, 0.2274], ["Ag", "3a", 0, 0, 0.5001], ["Ru", "3a", 0, 0, 0.7648], ["O", "9b", 0.0203, 0.2797, 0.8286], ["F", "9b", 0.086, 0.7075, 0.3338]], "relaxed_in": "r²SCAN", "starting_structure": "a calculated one from the Open Quantum Materials Database"}, "ground_state": {"method": "r²SCAN", "program": "dft", "energy_above_hull_meV_per_atom": 17, "magnetic_order": "ferromagnetic"}, "notes_on_the_results": {"notes": ["The anisotropy is not settled, since the spins' response to spin–orbit coupling could not be solved.", "The remaining notes are on the crystal's structure and ground state.", "The Ru ions lie on a symmetry axis and, by a rough count from the net moment, may have their d level partly filled. Uniform strains that split it led to no clearly lower state, but no run started from a Jahn–Teller distortion that alternates from ion to ion. So r²SCAN could have missed a gap that needs such a distortion, or an order of the orbitals or charges.", "The ground state leaves out spin–orbit coupling, which is strong on Ru, and can change or remove the moments, and with them the order and any gap."]}, "run_times": {"this_calculation": ["r²SCAN single point with force-theorem magnetic anisotropy, stopped by an error (10 atoms, 7×7×7 k-mesh, spin-polarised): 42 s on 16 vCPUs (AMD EPYC)."]}}